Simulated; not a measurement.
{"formula": "Hf7Bi", "space_group": "I4/mmm", "property": "electric field gradients and quadrupole couplings", "method": {"name": "r²SCAN", "program": "dft", "known_error": "In our tests on 74 crystals, 83 quadrupole couplings of various elements lay typically 10% from the measured ones, and within 25% four times in five, though small ones can be far off."}, "notes": ["The gradients are for atoms at rest. Vzz is the tensor's principal value of largest size. A coupling is the size of eQVzz/h, for the isotope's tabulated quadrupole moment Q (Stone, IAEA, INDC(NDS)-0833, 2021, and for Bi arXiv:2503.19488). A site's number counts its element's sites in the structure's order. The gradients are calculated with harder PAW data than usual, which can change the gradients at elements other than Bi by about a tenth.", "Spin–orbit coupling is left out, which can move the gradients at and beside Hf and Bi. In our tests it moved some heavy elements' by next to nothing, and Bi's in Bi₂Se₃ by over half."], "caution": "Some of these results are doubtful; see the notes after them.", "structure": {"cell": {"a": 4.392, "c": 18.742}, "sites": [["Hf", "2a", 0, 0, 0], ["Hf", "4e", 0, 0, 0.2524], ["Hf", "8g", 0, 0.5, 0.13], ["Bi", "2b", 0, 0, 0.5]], "relaxed_in": "r²SCAN", "starting_structure": "a calculated one from the Alexandria database"}, "values": {"sites": {"Hf1": {"Vzz_1e21_V_per_m2": -48.3, "asymmetry": 0.0, "isotope": "177Hf", "quadrupole_coupling_size_MHz": 3940, "highest_NQR_line_MHz": 844}, "Hf2": {"Vzz_1e21_V_per_m2": -13.7, "asymmetry": 0.0, "isotope": "177Hf", "quadrupole_coupling_size_MHz": 1117, "highest_NQR_line_MHz": 239}, "Hf3": {"Vzz_1e21_V_per_m2": -13.5, "asymmetry": 0.03, "isotope": "177Hf", "quadrupole_coupling_size_MHz": 1102, "highest_NQR_line_MHz": 236}, "Bi": {"Vzz_1e21_V_per_m2": 6.02, "asymmetry": 0.0, "Vzz_axis": "along c", "isotope": "209Bi", "quadrupole_coupling_size_MHz": 61.4, "highest_NQR_line_MHz": 10.2}}}, "ground_state": {"method": "r²SCAN", "program": "dft", "energy_above_hull_meV_per_atom": 57, "magnetic_order": "none"}, "notes_on_the_results": {"notes": ["By Löwdin's projections, Bi's p orbital along the axis of Vzz holds 1.22 electrons, and the two across it 1.22 each on average. These counts move charge from anions to cations, so they compare only between sites with like neighbours, and to about 0.03 electron. In our tests an imbalance of under 0.2 electron followed the gradient poorly.", "At Hf1, Hf2 and Hf3, a coarser mesh of k-points may change the gradient by up to a quarter, or by 0.04 × 10²¹ V/m² where it is small."]}, "run_times": {"this_property": ["r²SCAN single point with electric field gradients (8 atoms, 2,352 k-points, 800 eV cutoff): 60 s on 16 vCPUs (Intel Xeon).", "r²SCAN single point with electric field gradients (8 atoms, 1,125 k-points, 800 eV cutoff): 3.8 min on 4 vCPUs (Intel Xeon).", "r²SCAN single point (8 atoms, 512 k-points): 53 s on 4 vCPUs (Intel Xeon).", "Together these used 35 vCPU-minutes."]}}